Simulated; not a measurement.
{"formula": "C6S4I4", "space_group": "P-1", "property": "Bader charges", "method": {"name": "r²SCAN+rVV10, with Bader's analysis of the density", "program": "our DFT code", "known_error": "In our tests on over 100 crystals, our DFT code's and VASP's mean charges of an element differed by 0.01 e in the median, and by about 0.3 e at most, in perchlorates, where our DFT code's match a calculation with all the electrons."}, "notes": ["Sites are numbered by element in the order of the structure's list, and are given only where an element's atoms differ by 0.05 e or more.", "A Bader charge is not an oxidation state: in a salt it's usually smaller, and in an alloy it also counts how the atoms share the space.", "Our own script averages the atoms' charges, and gives any maximum of the density on a bond between two like atoms of a non-metal or metalloid to those atoms.", "The values leave out spin–orbit coupling."], "caution": "The crystal's structure or ground state is in some doubt; see the notes after the results.", "structure": {"cell": {"a": 4.126, "b": 11.56, "c": 14.242, "alpha": 95.36, "beta": 92.31, "gamma": 96.37}, "sites": [["C", "2i", 0.01, 0.0413, 0.4693], ["C", "2i", 0.046, 0.7715, 0.6148], ["C", "2i", 0.0774, 0.1541, 0.3216], ["C", "2i", 0.0993, 0.5398, 0.0288], ["C", "2i", 0.4332, 0.6557, 0.1724], ["C", "2i", 0.455, 0.7274, 0.1035], ["S", "2i", 0.1163, 0.8195, 0.504], ["S", "2i", 0.161, 0.0192, 0.3562], ["S", "2i", 0.2156, 0.5177, 0.1456], ["S", "2i", 0.2619, 0.6756, 0.9943], ["I", "2i", 0.1653, 0.6049, 0.6325], ["I", "2i", 0.1788, 0.1845, 0.1841], ["I", "2i", 0.3027, 0.1043, 0.8872], ["I", "2i", 0.3566, 0.3041, 0.6912]], "relaxed_in": "r²SCAN+rVV10", "starting_structure": "a measured one from the Crystallography Open Database"}, "values": {"mean_charges_e": {"C": -0.33, "S": 0.27, "I": 0.22}, "charges_of_unlike_sites_e": {"C1": -0.28, "C2": -0.34, "C3": -0.35, "C4": -0.28, "C5": -0.35, "C6": -0.35}, "mean_basin_volumes_Å3": {"C": 10.8, "S": 24.3, "I": 43.2}}, "ground_state": {"method": "r²SCAN+rVV10", "program": "our DFT code", "energy_above_hull_meV_per_atom": 459, "magnetic_order": "none"}, "notes_on_the_results": {"notes": ["The remaining notes are on the crystal's structure and ground state.", "In our tests on crystals of molecules, so narrow a gap in r²SCAN+rVV10 was typically 25 to 40% narrower than HSE06's, which may itself be too narrow."]}, "run_times": {"this_property": ["Our DFT code, r²SCAN+rVV10 single point with Bader charges (28 atoms, 64 k-points): 31 s on 16 vCPUs (AMD EPYC)."]}}